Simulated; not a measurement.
{"formula": "Na5Al(PO4)2F2", "space_group": "P-3", "property": "spin–orbit splittings at the band edges", "method": {"name": "r²SCAN with spin–orbit coupling", "program": "dft", "known_error": "In our tests on 11 semiconductors with no atom heavier than tellurium, r²SCAN's split-off energies were typically 5% under the measured ones (in Carrier and Wei, arXiv:cond-mat/0403409), while its gaps are usually too narrow, and its spin splittings have had only one test against measurement (Sakano et al., arXiv:1205.3005)."}, "notes": ["The bands, and so the gap, were made self-consistent with spin–orbit coupling, with no atom moved.", "The crystal has an inversion, which with time reversal keeps every level twofold, so no band's spins are split.", "The remaining notes are on the crystal's structure and ground state.", "The gap in r²SCAN is typically 20 to 30% too narrow, by our tests."], "values": {"r²SCAN_gap_without_the_coupling_eV": 5.56, "r²SCAN_gap_with_the_coupling_eV": 5.56, "valence_top_at": "Γ", "conduction_bottom_at": "Γ", "valence_spin_splitting_meV": 0, "valence_spin_splitting_coefficient_α_eV_Å": 0, "conduction_spin_splitting_meV": 0, "conduction_spin_splitting_coefficient_α_eV_Å": 0}, "structure": {"cell": {"a": 10.439, "c": 6.58}, "sites": [["Na", "1a", 0, 0, 0], ["Na", "1b", 0, 0, 0.5], ["Na", "2d", "1/3", "2/3", 0.0862], ["Na", "2d", "1/3", "2/3", 0.5249], ["Na", "3e", 0.5, 0, 0], ["Na", "6g", 0.1452, 0.3152, 0.2666], ["Al", "3f", 0.5, 0, 0.5], ["P", "6g", 0.1843, 0.3705, 0.75], ["O", "6g", 0.0787, 0.6498, 0.7018], ["O", "6g", 0.0975, 0.201, 0.7436], ["O", "6g", 0.1277, 0.4316, 0.5782], ["O", "6g", 0.1746, 0.4316, 0.9562], ["F", "6g", 0.1376, 0.6176, 0.3105]], "relaxed_in": "r²SCAN", "starting_structure": "a calculated one from the Materials Project"}, "ground_state": {"method": "r²SCAN", "program": "dft", "energy_above_hull_meV_per_atom": 0, "magnetic_order": "none"}, "notes_on_the_results": {"notes": ["Without the coupling, neither edge is a threefold level that lies clear of the other bands, so no split-off energy is given."]}, "run_times": {"this_property": ["r²SCAN+SOC single point with band energies (54 atoms, 18 k-points, with a search for the band edges over many further k-points): 35 s on 16 vCPUs (AMD EPYC)."]}}